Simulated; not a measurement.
{"formula": "C18H10FeN6Pd", "space_group": "Pnnm", "property": "band gap under pressure", "method": {"name": "r²SCAN+rVV10, from cells of slightly less and more volume with the shape and atoms relaxed, at 0 K", "program": "dft", "known_error": "In our tests of r²SCAN on nine mostly stiff crystals without moments, the gap's dE/d ln V was on average 1.0 eV from the measured one and its dE/dP 7 meV per GPa, though a soft crystal's error per GPa can be many times that."}, "notes": ["Its molecules, chains or layers are only weakly bound to one another, so the modulus, and any slope per GPa, is rough.", "The remaining notes are on the crystal's structure and ground state.", "The gap in r²SCAN+rVV10 is typically 20 to 30% too narrow, by our tests."], "caution": "Some of these results are doubtful; see the notes after them.", "values": {"gap_slope_with_pressure_meV_per_GPa": 38.4, "gap_slope_with_log_volume_eV": -0.96, "least_direct_gap_slope_with_log_volume_eV": -0.95, "hydrostatic_bulk_modulus_GPa": 24.9}, "structure": {"cell": {"a": 7.077, "b": 16.955, "c": 7.066}, "sites": [["Fe", "2a", 0, 0, 0], ["Pd", "2c", 0, 0.5, 0], ["C", "4g", 0.0622, 0.2486, 0], ["C", "4g", 0.0915, 0.167, 0], ["C", "4g", 0.1243, 0.7236, 0], ["C", "4g", 0.2176, 0.3014, 0], ["C", "4g", 0.2289, 0.8577, 0], ["C", "4g", 0.27, 0.7779, 0], ["C", "4g", 0.3451, 0.3487, 0], ["C", "8h", 0.1961, 0.5124, 0.1967], ["N", "4g", 0.0508, 0.8851, 0], ["N", "8h", 0.186, 0.0129, 0.1893], ["H", "4g", 0.1512, 0.6607, 0], ["H", "4g", 0.2329, 0.1428, 0], ["H", "4g", 0.3394, 0.9017, 0], ["H", "4g", 0.4161, 0.759, 0], ["H", "4g", 0.4553, 0.3916, 0]], "relaxed_in": "r²SCAN+rVV10", "starting_structure": "a measured one from the Crystallography Open Database"}, "ground_state": {"method": "r²SCAN+rVV10", "program": "dft", "energy_above_hull_meV_per_atom": 350, "band_gap_eV": 2.09, "magnetic_order": "none"}, "notes_on_the_results": {"notes": ["With 2% less and more volume (steps of 0.02 in ln V), and the shape and atoms relaxed, the pressure changes by +0.54 and −0.46 GPa, which is a bulk modulus of 24.9 GPa. Each 1% of volume changes a by 0.16%, b by 0.62% and c by 0.22%.", "The r²SCAN+rVV10 gap changes by +20 meV when squeezed and by −19 meV when stretched, so dE/d ln V is −0.96 eV and dE/dP is 38.4 meV per GPa.", "The least direct gap changes by +19 meV when squeezed and by −18 meV when stretched, so its dE/d ln V is −0.95 eV and its dE/dP is 38.0 meV per GPa.", "Its elastic constants didn't settle whether the structure is mechanically stable, and these results are for it with its symmetry kept.", "A slope of under 1 eV in the volume is within the method's error, so even its sign is unsure.", "The remaining notes are on the crystal's structure and ground state.", "Its volume ends 12% smaller than in the measured structure from which it began. The calculation leaves out thermal and zero-point expansion.", "An atom of Fe has a shortest bond of 1.89 Å, against 2.04 in the starting structure. So it may have ended in a lower spin state than the real crystal's, and then the structure, moments and gap aren't the real one's.", "The crystal's relaxation began in space group P2_12_12 with 72 atoms in the primitive cell, and ended within 0.03 Å of the higher symmetry of space group Pnnm."]}, "run_times": {"this_property": ["r²SCAN+rVV10 relaxation in a fixed cell, 8 runs (72 atoms, 60 k-points): from 50 s (1 step) to 2.6 min (8 steps) on 16 vCPUs, summing to 13 min.", "r²SCAN+rVV10 single point with band energies, 3 runs (72 atoms, bands at 25 k-points): from 17 s (12 k-points) to 24 s (18 k-points) on 16 vCPUs, summing to 59 s.", "Together these used 3.7 vCPU-hours."]}}